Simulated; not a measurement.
{"formula": "Pt3In2", "space_group": "P6_3/mmc", "property": "vacancy", "of": {"defect": "Pt vacancy", "charge": 0}, "method": {"name": "r²SCAN supercell, relaxed in a fixed cell", "program": "dft", "known_error": "In 25 pure metals the vacancy's energy was 0.3 eV from the measured one on average and up to 1.1 eV off; no alloy or metallic compound was checked, and of magnetic compounds only two oxides, whose O vacancies were 0.3 and 0.9 eV too high."}, "notes": ["It is in a supercell of 60 atoms that repeats every 9.7 Å.", "In the compound the chemical potential of Pt is at most its element's, and wherever it is lower, the vacancy costs less by as much.", "The values leave out spin–orbit coupling."], "structure": {"cell": {"a": 5.613, "c": 13.825}, "sites": [["Pt", "12k", 0.1657, 0.3314, 0.0905], ["In", "2b", 0, 0, 0.25], ["In", "2c", "1/3", "2/3", 0.25], ["In", "4f", "1/3", "2/3", 0.5824]], "relaxed_in": "r²SCAN", "starting_structure": "a calculated one from the Materials Project"}, "values": {"formation_energy_with_its_atom_put_in_its_element_eV": 1.51, "the_same_with_no_atom_moved_eV": 1.67, "element_as": "fcc Pt (space group Fm-3m)", "change_of_net_moment_muB": 0.0}, "ground_state": {"method": "r²SCAN", "program": "dft", "energy_above_hull_meV_per_atom": 0, "magnetic_order": "none"}, "notes_on_the_results": {"notes": ["Relaxing moves the nearest atoms: 5 In by 0.01 to 0.17 Å inwards; 6 Pt by 0.01 Å inwards on average.", "A learned potential (PET-OMat) gave DFT its first guess, and found no other low minimum by pushing the atoms around this vacancy."]}, "run_times": {"this_property": ["The learned potential PET-OMat, relaxations of a supercell with a vacancy (59 atoms, 1 defect position): 33 s on 16 vCPUs (AMD EPYC).", "r²SCAN relaxation in a fixed cell, 2 runs (18 k-points, 4 steps): 7.0 min (59 atoms) and 11 min (60 atoms) on 16 vCPUs (AMD EPYC).", "r²SCAN single point, 5 runs: from 33 s (20 atoms, 540 k-points) to 11 min (59 atoms, 180 k-points) on 16 vCPUs, summing to 31 min.", "r²SCAN single point (20 atoms, 54 k-points): 11 s on 4 vCPUs (AMD EPYC).", "Together these used 13 vCPU-hours.", "Its runs, timed or not, include those on the perfect crystal, but not any shared ones behind its element's energy."]}}